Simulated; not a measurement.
{"formula": "CuBrCl4", "space_group": "C2/c", "property": "band gap", "method": {"name": "HSE06, without phonons or spin–orbit coupling", "program": "dft", "known_error": "In our tests on 44 magnetic insulators of 3d metals, HSE06 missed the measured gap, mostly an edge of absorption, by 0.7 eV on average, and was usually too wide."}, "notes": ["Whether the gap is direct is judged in the zone of the magnetic cell, which is twice as large as the crystal's primitive cell and folds its bands.", "HSE06 can hold up moments and open a false gap in a compound of more than divalent copper that is really a metal.", "The remaining notes are on the crystal's structure and ground state.", "r²SCAN+rVV10 can choose the wrong magnetic order, or give one to a crystal that really has none."], "values": {"band_gap_eV": 1.21, "gap_type": "direct", "least_direct_gap_eV": 1.21, "sizes_of_the_largest_moments_within_atomic_spheres_μB": {"Cu": 0.82, "Cl": 0.29}}, "structure": {"cell": {"a": 7.194, "b": 15.799, "c": 5.93, "beta": 96.48}, "sites": [["Cu", "4e", 0, 0.0523, 0.25], ["Br", "4e", 0, 0.6532, 0.25], ["Cl", "8f", 0.1867, 0.0492, 0.5924], ["Cl", "8f", 0.1782, 0.1627, 0.113]], "relaxed_in": "r²SCAN+rVV10", "starting_structure": "a calculated one from the Alexandria database"}, "ground_state": {"method": "r²SCAN+rVV10", "program": "dft", "energy_above_hull_meV_per_atom": 71, "band_gap_eV": 0.53, "magnetic_order": "antiferromagnetic"}, "run_times": {"this_property": ["HSE06 single point with band energies (24 atoms, 12 k-points, bands at 6 k-points, spin-polarised): 41 s on 32 vCPUs (Intel Xeon)."]}}